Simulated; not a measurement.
{"formula": "FeCoAlGe", "space_group": "F-43m", "property": "band gap", "method": {"name": "HSE06, without phonons or spin–orbit coupling", "program": "dft", "known_error": "In our tests HSE06 closed several narrow gaps, of up to 0.3 eV, and an optical one of 0.75 eV. A zero can also be false where the real crystal has a lower symmetry."}, "notes": ["The remaining notes are on the crystal's structure and ground state.", "r²SCAN puts the magnetic metals Cr, Fe and Co too low in energy beside many of their compounds, so one that has been made can seem unstable, most of all where that element is among its competing phases.", "r²SCAN can give a metal moments that are too large, or that the real one lacks, and can choose the wrong order."], "caution": "The crystal's structure or ground state is in some doubt; see the notes after the results.", "values": {"band_gap_eV": 0.0}, "structure": {"cell": {"a": 5.692}, "sites": [["Fe", "4a", 0, 0, 0], ["Co", "4b", 0.5, 0.5, 0.5], ["Al", "4c", 0.25, 0.25, 0.25], ["Ge", "4d", 0.75, 0.75, 0.75]], "relaxed_in": "r²SCAN", "starting_structure": "a calculated one from the Alexandria database"}, "ground_state": {"method": "r²SCAN", "program": "dft", "energy_above_hull_meV_per_atom": 160, "band_gap_eV": 0.0, "magnetic_order": "antiferromagnetic"}, "notes_on_the_results": {"notes": ["The remaining notes are on the crystal's structure and ground state.", "In its magnetic order, a distortion strains the crystal by up to 1.8%, which is averaged out in the structure that is given."]}, "run_times": {"this_property": ["HSE06 single point with band energies (8 atoms, 245 k-points, bands at 10 k-points, spin-polarised): 85 s on 16 vCPUs (AMD EPYC).", "HSE06 single point (8 atoms, 245 k-points, spin-polarised): 34 s on 16 vCPUs (AMD EPYC).", "Together these used 32 vCPU-minutes."]}}